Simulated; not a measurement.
{"formula": "LaPd4As2", "space_group": "P4_2/mnm", "property": "plasma frequency and Fermi velocity", "method": {"name": "r²SCAN", "program": "The DFT code and BoltzTraP2 26.3.1", "known_error": "In our tests on 28 metals, its plasma frequencies missed the measured ones by 13% in the median and were mostly too high, most of all in the magnets Fe and FeSn, at 1.7 and 2.6 times the measured."}, "notes": ["BoltzTraP2 interpolated the bands from 564 irreducible k-points. The sums over the Fermi surface are at 300 K, without spin–orbit coupling. The plasma frequency is Drude's, unscreened. All electrons are taken to have one mean free path λ, which isn't calculated. Correlations that make electrons heavier are left out."], "structure": {"cell": {"a": 7.834, "c": 4.071}, "sites": [["La", "2a", 0, 0, 0], ["Pd", "8i", 0.1551, 0.593, 0], ["As", "4f", 0.2808, 0.2808, 0]], "relaxed_in": "r²SCAN", "starting_structure": "a calculated one from the Alexandria database"}, "values": {"plasma_frequency_eV": 3.67, "rms_fermi_velocity_1e5_m_per_s": 4.05, "resistivity_times_mean_free_path_1e-16_ohm_m2": 16.0, "lowest_plasma_frequency_eV": 3.01, "highest_plasma_frequency_eV": 4.72, "resistivity_times_mean_free_path_along_best_axis_1e-16_ohm_m2": 10.2, "resistivity_times_mean_free_path_along_worst_axis_1e-16_ohm_m2": 22.3}, "ground_state": {"method": "r²SCAN", "program": "dft", "energy_above_hull_meV_per_atom": 0, "magnetic_order": "none"}, "notes_on_the_results": {"notes": ["The plasma frequency is 3.01 eV in the ab plane and 4.72 along c, with a root mean square of 3.67. On their own k-mesh, these sums have 0.56 states per eV and atom at the Fermi level.", "The resistivity times λ is 22.3 × 10⁻¹⁶ Ω m² in the ab plane and 10.2 along c, with a harmonic mean of 16.0."]}, "run_times": {"this_property": ["r²SCAN single point with band energies (14 atoms, 180 k-points, bands at 42 k-points): 30 s on 4 vCPUs (AMD EPYC).", "r²SCAN single point with band energies, 6 runs (14 atoms, 180 k-points): from 13 s (bands at 96 k-points) to 30 s (bands at 564 k-points) on 16 vCPUs (AMD EPYC), summing to 2.4 min.", "BoltzTraP2, band interpolation and Boltzmann transport, 4 runs (14 atoms, 7 bands): from 3 s (42 irreducible k-points) to 7 s (564 irreducible k-points) on 4 vCPUs (AMD EPYC), summing to 18 s.", "Together these used 41 vCPU-minutes."]}}